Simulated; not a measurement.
{"formula": "SrLa2PuAs4", "space_group": "P2/m", "property": "relaxed structure and formation energy", "method": {"name": "r²SCAN+rVV10", "program": "dft", "known_error": "On compounds of Pa to Cm in our tests, with or without rVV10, it missed over 50 measured formation enthalpies by 0.07 to 0.08 eV per atom and 147 volumes by 2.2% on average."}, "notes": ["A learned potential took the relaxation's first steps, and DFT finished it. No distortion of lower symmetry was looked for, except any that an order of spins or orbitals brings, so the crystal may be unstable against one.", "The values with spin–orbit coupling rest on a further run, with no atom moved and the spins started along c. All the others leave it out. With Pa to Cm we haven't tested the coupling's effect on the formation energy against measurement, and it can differ much between functionals and between programs.", "The hull is built from a list of measured and predicted phases of these elements, in the same method. Most of those were relaxed by a learned potential and then loosely by DFT, which in a few left the potential's cell as it was.", "In our tests the cohesive energies of Th to Cm missed by up to 1 eV per atom.", "The density takes Pu's mass number as 244.", "The states at the Fermi level are averaged over about 0.1 eV.", "A label such as La1 counts that element's sites, in the structure's order.", "Our list of phases has no other structure of this formula, so none was compared.", "A partly filled 5f shell has several states in r²SCAN, and a calculation can end in one that is up to 0.1 eV per atom above the lowest, with another gap and another ranking of the magnetic orders. In our tests, r²SCAN's volumes for metals with moments on plutonium ran from 6% too small to 10% too large.", "The moments on plutonium are the spins alone, without the orbital moment, which opposes the spin and is usually as large or larger. The real moments on plutonium, and their order, may be quite different, and in many such metals they vanish. With five 5f electrons plutonium's real moment is about 1 μB at most, and with six it is zero, so a larger spin here doesn't mean a larger real moment.", "Plutonium has no stable isotope, so this crystal is radioactive.", "r²SCAN+rVV10 can give a metal moments that are too large, or that the real one lacks, and can choose the wrong order."], "caution": "Some of these results are doubtful; see the notes after them.", "structure": {"cell": {"a": 7.456, "b": 4.322, "c": 7.502, "beta": 109.12}, "sites": [["Sr", "1a", 0, 0, 0], ["La", "1e", 0.5, 0.5, 0], ["La", "1g", 0.5, 0, 0.5], ["Pu", "1f", 0, 0.5, 0.5], ["As", "2m", 0.2424, 0, 0.7373], ["As", "2n", 0.2476, 0.5, 0.2654]], "relaxed_in": "r²SCAN+rVV10", "before_relaxation": {"source": "a calculated one from the Alexandria database", "space_group": "P2/m", "cell": {"a": 7.474, "b": 4.35, "c": 7.519, "beta": 109.3}, "sites": [["Sr", "1a", 0, 0, 0], ["La", "1e", 0.5, 0.5, 0], ["La", "1g", 0.5, 0, 0.5], ["Pu", "1f", 0, 0.5, 0.5], ["As", "2m", 0.2404, 0, 0.7341], ["As", "2n", 0.2484, 0.5, 0.2662]]}}, "values": {"formation_energy_eV_per_atom": -1.536, "energy_above_hull_meV_per_atom": 48, "cohesive_energy_eV_per_atom": 4.83, "band_gap_eV": 0.0, "states_at_fermi_level_per_eV_per_atom": 0.26, "unenhanced_sommerfeld_coefficient_mJ_per_K2_per_mol_of_atoms": 0.62, "density_g_per_cm3": 6.61, "volume_Å3_per_atom": 28.56, "magnetic_order": "antiferromagnetic", "kind_of_order_is_decided_in_this_method": true, "net_moment_μB_per_formula_unit": 0.0, "formation_energy_with_spin_orbit_eV_per_atom": -1.544, "band_gap_with_spin_orbit_eV": 0.0, "states_at_fermi_level_with_spin_orbit_per_eV_per_atom": 0.27, "dimensions_of_bonding": 3, "is_polar": false, "nearest_neighbours_Å": {"Pu–As": 2.94, "La–As": 3.02, "Sr–As": 3.08}, "neighbours": {"Sr": "6 As (2 at 3.08 and 4 at 3.10 Å) [SrAs₆ octahedron, angles 87 to 93°]", "La1": "6 As (4 at 3.12 and 2 at 3.16 Å) [LaAs₆ octahedron]", "La2": "6 As at 3.02 Å [LaAs₆ octahedron]", "Pu": "6 As (2 at 2.94 and 4 at 3.00 Å) [PuAs₆ octahedron]", "As1": "2 Pu at 3.00 Å, 3 La (1 at 3.02 and 2 at 3.12 Å) and 1 Sr at 3.08 Å", "As2": "1 Pu at 2.94 Å, 3 La (2 at 3.02 and 1 at 3.16 Å) and 2 Sr at 3.10 Å"}, "lowest_mixture_of_other_formulas": [{"formula": "LaAs", "space_group": "Fm-3m", "share_of_atoms": 0.5, "formation_energy_eV_per_atom": -1.834, "structure_is_from": "the Materials Project"}, {"formula": "PuAs", "space_group": "Fm-3m", "share_of_atoms": 0.25, "formation_energy_eV_per_atom": -1.369, "structure_is_from": "the Materials Project"}, {"formula": "SrAs", "space_group": "P-62m", "share_of_atoms": 0.25, "formation_energy_eV_per_atom": -1.297, "structure_is_from": "the Materials Project"}], "energy_above_that_mixture_meV_per_atom": 48}, "notes_on_the_results": {"notes": ["Through its 6 As, Sr shares edges with 2 Sr, 6 La and 4 Pu, and corners with 6 La. Through its 6 As, La1 shares edges with 4 Sr, 6 La and 2 Pu, and corners with 6 Pu. Through its 6 As, La2 shares edges with 2 Sr, 6 La and 4 Pu, and corners with 6 Sr. Through its 6 As, Pu shares edges with 4 Sr, 6 La and 2 Pu, and corners with 6 La.", "The formation energy is relative to fcc Sr (ferromagnetic in r²SCAN+rVV10, unlike the real metal; the moments lower that metal by about 8 meV per Sr atom), double hcp La, distorted δ-Pu (not its usual form, antiferromagnetic in r²SCAN+rVV10, unlike the real metal) and grey As.", "It has no gap, as the valence and conduction bands overlap, by at least 0.24 eV. DFT can miss strong correlation in the 5f bands of plutonium, so the real states at the Fermi level may be quite different.", "With spin–orbit coupling it has no gap, as the valence and conduction bands overlap by at least 0.20 eV. Without it there is none, as they overlap by at least 0.24 eV. The two overlaps come from different k-points, so a change in them needn't all be the coupling's."]}, "run_times": {"relaxation_and_ground_state": ["The learned potential PET-OMat, first guess at the structure, which DFT may not use (8 atoms): 10 s on 4 vCPUs (AMD EPYC).", "r²SCAN+rVV10 single point (8 atoms, 48 k-points, spin-polarised): 91 s on 4 vCPUs (Intel Xeon).", "r²SCAN+rVV10 single point, 15 runs (spin-polarised): from 16 s (8 atoms, 240 k-points, light settings) to 2.1 min (16 atoms, 120 k-points, light settings) on 16 vCPUs, summing to 14 min.", "r²SCAN+rVV10 relaxation (8 atoms, 168 k-points, spin-polarised, 5 steps): 2.8 min on 16 vCPUs (Intel Xeon).", "r²SCAN+rVV10 single point with band energies, 2 runs (16 atoms, 210 k-points, spin-polarised): 2.0 min (bands at 176 k-points) and 3.8 min (bands at 21 k-points) on 16 vCPUs.", "r²SCAN+rVV10 single point with density of states (16 atoms, 40 k-points, 320-point k-mesh for the density of states, spin-polarised): 2.1 min on 16 vCPUs (Intel Xeon).", "r²SCAN+rVV10+SOC single point with density of states (16 atoms, 40 k-points, 320-point k-mesh for the density of states): 20 min on 16 vCPUs (AMD EPYC).", "r²SCAN+rVV10+SOC single point with band energies (16 atoms, 40 k-points, bands at 11 k-points): 41 min on 16 vCPUs (Intel Xeon).", "Together these used 23 vCPU-hours."]}}